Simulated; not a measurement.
{"pair": "Ga–Hg", "atomic_numbers": [31, 80], "series": ["Short-range repulsion between Ga and another atom", "Short-range repulsion between Hg and another atom"], "about": "The energy of two neutral atoms as they're pushed together, over that of the separate atoms in the same method. It sets how an ion scatters and slows in plasma etching, sputtering and implantation. Each value is that of the lowest electronic state found with the nuclei at rest. A real collision can be too fast to stay in that state, and can eject electrons, and in a solid the neighbours change the last few eV.", "method": "All-electron calculations in PySCF, spin-unrestricted, with scalar relativity (spin-free X2C), Gaussian nuclei, density fitting and no spin–orbit coupling. The basis is Dyall's uncontracted all-electron triple-zeta one, to which we added even-tempered diffuse functions, and d and f functions in its gaps. It has no counterpoise correction. Of the functionals, r²SCAN is the main one, and only ωB97M-V has a term for dispersion.", "search": "At each distance r²SCAN searched the spins and the numbers of filled σ, π, δ and φ orbitals, in the like double-zeta basis, with real orbitals and the symmetry C2v. It moved one electron at a time, tried the neighbouring distances' configurations and orbitals, and tried opposite spins on the two atoms. The other methods ranked up to twelve of its configurations within 2 eV of its lowest, in that basis. Its own lowest few and each of theirs were then run in the triple-zeta basis, where each method gives its lowest. They all start from r²SCAN's orbitals, so they can miss a state that it puts higher or lacks, as where Hartree–Fock would part the two spins further, or slide into another of the same symmetry. No solution's stability was tested, so one may be a saddle point, and too high. For each free atom, up to eight within 2 eV were run in every method. A d-block atom was also run from every high-spin filling of its s and d orbitals, and of their hybrids. Under about 100 eV, Hartree–Fock then made a like search of its own for the pair, and gives the lower of its two results. MP2 and CCSD(T) weren't run on that search's states.", "correlated_methods": "CCSD(T) is unrestricted MP2 in the triple-zeta basis, plus the difference between CCSD(T) and MP2 in the double-zeta one, without its highest empty orbitals. For the pair it's the lowest over the configurations that are lowest in r²SCAN, ωB97M-V or MP2. A run with an amplitude over 0.6 has broken down, and isn't counted, for the pair or for an atom. CCSD(T) also needs the same Hartree–Fock determinant in both bases. So under 100 eV it isn't given where a jump in the difference between their MP2 correlation energies suggests otherwise, as at about 0.2% of points. MP2 and CCSD(T) correlate the outer 25 of the 111 electrons, and are given only at distances where a gap still lies between those and the rest. In MP2 tests of four heavy pairs that freeze shallow shells, that raised the repulsion by up to 4% at 20 to 110 eV, and by up to 16% at a few eV.", "formulas": "ZBL, Kr–C and Molière aren't calculations of this pair. They're the general screened Coulomb formulas that simulators of sputtering and implantation use, with the last two on Firsov's screening length, as in SDTrimSP's manual (Mutzke et al., report IPP 2019-02).", "numerical_checks": "A sample of 89 pairs was searched again, about twice as widely. Atoms with open d shells are the hardest to search, and there is one such atom in 39 of those pairs, and two in 14. Of the sample's 1845 distances, the second search was over 0.05 eV lower at 5 (at worst by 0.08 eV, for Mg–La at 2.2 Å, or 4% of its energy of 2.11 eV), and the first at 4 (at worst by 0.12 eV, for Br–Zr at 2 Å, or 7.1% of its energy of -1.67 eV). At 24 test geometries of 12 pairs, a much finer grid, exact integrals on the same density, and dropping fewer nearly dependent functions each moved r²SCAN's repulsion by at most 0.004 eV, and at most 0.7%.", "lab_check": "This sort of pair hasn't been checked against measurements, which we have only for pairs of noble gases. Pairs of noble gases missed our check against 26 curves of 14 pairs, which were fitted to the scattering of fast beams between 1954 and 1974, and mostly come from one review (Leonas, Sov. Phys. Usp. 15, 266 (1973)). At the middles of those curves, from 0.4 to 78 eV, r²SCAN's closest approach is off by a mean 5.4% (the mark was 5%, the signed mean is +3.7% and the worst 13%), CCSD(T)'s by 5.4% and the ZBL formula's by 9.7%. In its changes between pairs, of a mean 0.61 Å, r²SCAN is off by 21% (the mark was a third), with the right sign in 219 of the 222 over 0.1 Å.", "free_atoms_in_r²SCAN": {"Ga": {"spin": 1, "highest_filled_level_eV": -3.18}, "Hg": {"spin": 0, "highest_filled_level_eV": -7.01}}, "energies_eV": [{"distance_Å": 0.35, "r²SCAN": 8595.4, "LDA": 8576.3, "PBE0": 8590.1, "ωB97M-V": 8594.5, "Hartree–Fock": 8598.1, "ZBL": 9427.3, "Kr–C": 8521.4, "Molière": 9683.5}, {"distance_Å": 0.4, "r²SCAN": 5895.5, "LDA": 5880.0, "PBE0": 5891.4, "ωB97M-V": 5894.9, "Hartree–Fock": 5897.4, "ZBL": 6496.7, "Kr–C": 5820.4, "Molière": 6918.2}, {"distance_Å": 0.45, "r²SCAN": 4168.4, "LDA": 4155.6, "PBE0": 4165.5, "ωB97M-V": 4168.5, "Hartree–Fock": 4171.4, "ZBL": 4603.7, "Kr–C": 4082.9, "Molière": 5047.5}, {"distance_Å": 0.5, "r²SCAN": 2989.5, "LDA": 2978.6, "PBE0": 2987.4, "ωB97M-V": 2990.0, "Hartree–Fock": 2993.2, "ZBL": 3336.8, "Kr–C": 2927.9, "Molière": 3740.0}, {"distance_Å": 0.6, "r²SCAN": 1571.5, "LDA": 1564.5, "PBE0": 1570.4, "ωB97M-V": 1572.2, "Hartree–Fock": 1572.8, "ZBL": 1847.6, "Kr–C": 1587.0, "Molière": 2121.8}, {"distance_Å": 0.7, "r²SCAN": 880.3, "LDA": 875.3, "PBE0": 879.9, "ωB97M-V": 881.0, "Hartree–Fock": 881.5, "ZBL": 1078.4, "Kr–C": 907.2, "Molière": 1241.1}, {"distance_Å": 0.8, "r²SCAN": 524.8, "LDA": 520.9, "PBE0": 524.8, "ωB97M-V": 525.5, "Hartree–Fock": 526.7, "MP2": 527.1, "CCSD(T)": 527.3, "ZBL": 654.6, "Kr–C": 538.8, "Molière": 741.7}, {"distance_Å": 0.9, "r²SCAN": 325.9, "LDA": 322.6, "PBE0": 326.2, "ωB97M-V": 326.6, "Hartree–Fock": 328.5, "MP2": 327.5, "CCSD(T)": 328.0, "ZBL": 409.9, "Kr–C": 329.0, "Molière": 450.4}, {"distance_Å": 1.0, "r²SCAN": 206.7, "LDA": 204.1, "PBE0": 207.3, "ωB97M-V": 207.9, "Hartree–Fock": 210.0, "MP2": 207.7, "CCSD(T)": 208.6, "ZBL": 263.4, "Kr–C": 205.0, "Molière": 276.9}, {"distance_Å": 1.1, "r²SCAN": 130.8, "LDA": 128.8, "PBE0": 131.4, "ωB97M-V": 131.9, "Hartree–Fock": 133.5, "MP2": 131.3, "CCSD(T)": 132.1, "ZBL": 173.2, "Kr–C": 129.7, "Molière": 172.0}, {"distance_Å": 1.2, "r²SCAN": 83.3, "LDA": 81.66, "PBE0": 83.86, "ωB97M-V": 84.3, "Hartree–Fock": 85.25, "MP2": 83.47, "CCSD(T)": 84.18, "ZBL": 116.2, "Kr–C": 83.04, "Molière": 107.7}, {"distance_Å": 1.3, "r²SCAN": 53.32, "LDA": 51.79, "PBE0": 53.8, "ωB97M-V": 54.08, "Hartree–Fock": 55.03, "MP2": 53.31, "CCSD(T)": 53.95, "ZBL": 79.41, "Kr–C": 53.65, "Molière": 67.92}, {"distance_Å": 1.4, "r²SCAN": 34.17, "LDA": 32.91, "PBE0": 34.66, "ωB97M-V": 34.9, "Hartree–Fock": 35.99, "MP2": 34.15, "CCSD(T)": 34.74, "ZBL": 55.19, "Kr–C": 34.92, "Molière": 43.09}, {"distance_Å": 1.5, "r²SCAN": 21.92, "LDA": 20.84, "PBE0": 22.39, "ωB97M-V": 22.61, "Hartree–Fock": 23.85, "MP2": 21.91, "CCSD(T)": 22.45, "ZBL": 38.95, "Kr–C": 22.86, "Molière": 27.48}, {"distance_Å": 1.6, "r²SCAN": 14.0, "LDA": 13.07, "PBE0": 14.45, "ωB97M-V": 14.65, "Hartree–Fock": 15.91, "MP2": 14.03, "CCSD(T)": 14.52, "ZBL": 27.87, "Kr–C": 15.04, "Molière": 17.6}, {"distance_Å": 1.8, "r²SCAN": 5.508, "LDA": 4.781, "PBE0": 5.897, "ωB97M-V": 6.076, "Hartree–Fock": 7.202, "MP2": 5.647, "CCSD(T)": 5.986, "ZBL": 14.79, "Kr–C": 6.593, "Molière": 7.302}, {"distance_Å": 2.0, "r²SCAN": 1.906, "LDA": 1.329, "PBE0": 2.222, "ωB97M-V": 2.385, "Hartree–Fock": 3.351, "MP2": 2.108, "CCSD(T)": 2.337, "ZBL": 8.161, "Kr–C": 2.928, "Molière": 3.067}, {"distance_Å": 2.2, "r²SCAN": 0.41, "LDA": -0.058, "PBE0": 0.654, "ωB97M-V": 0.8, "Hartree–Fock": 1.604, "MP2": 0.573, "CCSD(T)": 0.789, "ZBL": 4.64, "Kr–C": 1.313, "Molière": 1.302}, {"distance_Å": 2.4, "r²SCAN": -0.167, "LDA": -0.552, "PBE0": 0.013, "ωB97M-V": 0.141, "Hartree–Fock": 0.789, "MP2": -0.036, "CCSD(T)": 0.137, "ZBL": 2.697, "Kr–C": 0.594, "Molière": 0.557}, {"distance_Å": 2.6, "r²SCAN": -0.343, "LDA": -0.664, "PBE0": -0.216, "ωB97M-V": -0.111, "Hartree–Fock": 0.399, "MP2": -0.224, "CCSD(T)": -0.099, "ZBL": 1.595, "Kr–C": 0.271, "Molière": 0.24}], "closest_approach": {"about": "The turning point of a head-on collision with that energy in the centre-of-mass frame, by interpolating each method's energies.", "values": [{"energy_eV": 1, "distance_Å": {"r²SCAN": 2.098, "LDA": 2.033, "PBE0": 2.138, "ωB97M-V": 2.163, "Hartree–Fock": 2.332, "MP2": 2.124, "CCSD(T)": 2.161, "ZBL": 2.782, "Kr–C": 2.269, "Molière": 2.262}, "formulas'_errors_in_%_of_r²SCAN's_distance": {"ZBL": 32.6, "Kr–C": 8.1, "Molière": 7.8}, "of_the_methods_but_Hartree–Fock": {"spread_in_%_of_r²SCAN's_distance": 6.2, "against_ZBL": "all stop the atoms closer together"}}, {"energy_eV": 3, "distance_Å": {"r²SCAN": 1.919, "LDA": 1.881, "PBE0": 1.941, "ωB97M-V": 1.953, "Hartree–Fock": 2.03, "MP2": 1.932, "CCSD(T)": 1.949, "ZBL": 2.36, "Kr–C": 1.994, "Molière": 2.005}, "formulas'_errors_in_%_of_r²SCAN's_distance": {"ZBL": 23.0, "Kr–C": 3.9, "Molière": 4.5}, "of_the_methods_but_Hartree–Fock": {"spread_in_%_of_r²SCAN's_distance": 3.7, "against_ZBL": "all stop the atoms closer together"}}, {"energy_eV": 10, "distance_Å": {"r²SCAN": 1.673, "LDA": 1.655, "PBE0": 1.683, "ωB97M-V": 1.687, "Hartree–Fock": 1.716, "MP2": 1.675, "CCSD(T)": 1.685, "ZBL": 1.93, "Kr–C": 1.699, "Molière": 1.728}, "formulas'_errors_in_%_of_r²SCAN's_distance": {"ZBL": 15.4, "Kr–C": 1.5, "Molière": 3.3}, "of_the_methods_but_Hartree–Fock": {"spread_in_%_of_r²SCAN's_distance": 1.9, "against_ZBL": "all stop the atoms closer together"}}, {"energy_eV": 30, "distance_Å": {"r²SCAN": 1.429, "LDA": 1.42, "PBE0": 1.433, "ωB97M-V": 1.435, "Hartree–Fock": 1.444, "MP2": 1.429, "CCSD(T)": 1.434, "ZBL": 1.578, "Kr–C": 1.436, "Molière": 1.48}, "formulas'_errors_in_%_of_r²SCAN's_distance": {"ZBL": 10.4, "Kr–C": 0.4, "Molière": 3.6}, "of_the_methods_but_Hartree–Fock": {"spread_in_%_of_r²SCAN's_distance": 1.0, "against_ZBL": "all stop the atoms closer together"}}, {"energy_eV": 100, "distance_Å": {"r²SCAN": 1.159, "LDA": 1.155, "PBE0": 1.161, "ωB97M-V": 1.162, "Hartree–Fock": 1.164, "MP2": 1.16, "CCSD(T)": 1.162, "ZBL": 1.239, "Kr–C": 1.158, "Molière": 1.216}, "formulas'_errors_in_%_of_r²SCAN's_distance": {"ZBL": 6.9, "Kr–C": -0.1, "Molière": 4.9}, "of_the_methods_but_Hartree–Fock": {"spread_in_%_of_r²SCAN's_distance": 0.5, "against_ZBL": "all stop the atoms closer together"}}, {"energy_eV": 300, "distance_Å": {"r²SCAN": 0.918, "LDA": 0.916, "PBE0": 0.918, "ωB97M-V": 0.919, "Hartree–Fock": 0.92, "MP2": 0.919, "CCSD(T)": 0.919, "ZBL": 0.97, "Kr–C": 0.919, "Molière": 0.983}, "formulas'_errors_in_%_of_r²SCAN's_distance": {"ZBL": 5.7, "Kr–C": 0.1, "Molière": 7.1}, "of_the_methods_but_Hartree–Fock": {"spread_in_%_of_r²SCAN's_distance": 0.4, "against_ZBL": "all stop the atoms closer together"}}, {"energy_eV": 1000, "distance_Å": {"r²SCAN": 0.677, "LDA": 0.676, "PBE0": 0.677, "ωB97M-V": 0.677, "Hartree–Fock": 0.677, "ZBL": 0.715, "Kr–C": 0.682, "Molière": 0.742}, "formulas'_errors_in_%_of_r²SCAN's_distance": {"ZBL": 5.6, "Kr–C": 0.7, "Molière": 9.5}, "of_the_methods_but_Hartree–Fock": {"spread_in_%_of_r²SCAN's_distance": 0.2, "against_ZBL": "all stop the atoms closer together"}}, {"energy_eV": 3000, "distance_Å": {"r²SCAN": 0.4995, "LDA": 0.4989, "PBE0": 0.4994, "ωB97M-V": 0.4995, "Hartree–Fock": 0.4997, "ZBL": 0.517, "Kr–C": 0.4962, "Molière": 0.538}, "formulas'_errors_in_%_of_r²SCAN's_distance": {"ZBL": 3.6, "Kr–C": -0.6, "Molière": 7.7}, "of_the_methods_but_Hartree–Fock": {"spread_in_%_of_r²SCAN's_distance": 0.1, "against_ZBL": "all stop the atoms closer together"}}]}, "momentum_transfer_cross_section": {"about": "The classical scattering integral of 1 − cos θ over the impact area, at that energy in the centre-of-mass frame, by our own quadrature. A calculated curve counts only where it's positive, so the pair's attraction is left out. The nuclear stopping is the energy that the moving atom loses to one at rest, integrated over the impact area, and so is that area times half its loss in a head-on collision. It's for the elements' mean masses, and leaves out electronic stopping.", "values": [{"energy_eV": 100, "area_Å²": {"r²SCAN": 4.81, "LDA": 4.78, "PBE0": 4.82, "ωB97M-V": 4.83, "Hartree–Fock": 4.84, "MP2": 4.81, "CCSD(T)": 4.82, "ZBL": 5.56, "Kr–C": 4.8, "Molière": 5.22}, "formulas'_errors_in_%_of_r²SCAN's_area": {"ZBL": 15.6, "Kr–C": -0.3, "Molière": 8.5}, "nuclear_stopping": {"Ga on Hg": {"energy_in_the_laboratory_eV": 135, "eV_Å²": {"r²SCAN": 248.0, "ZBL": 287.0}}, "Hg on Ga": {"energy_in_the_laboratory_eV": 388, "eV_Å²": {"r²SCAN": 714.0, "ZBL": 826.0}}}}, {"energy_eV": 300, "area_Å²": {"r²SCAN": 3.12, "LDA": 3.11, "PBE0": 3.12, "ωB97M-V": 3.13, "Hartree–Fock": 3.13, "MP2": 3.13, "CCSD(T)": 3.13, "ZBL": 3.48, "Kr–C": 3.11, "Molière": 3.5}, "formulas'_errors_in_%_of_r²SCAN's_area": {"ZBL": 11.5, "Kr–C": -0.5, "Molière": 12.3}, "nuclear_stopping": {"Ga on Hg": {"energy_in_the_laboratory_eV": 404, "eV_Å²": {"r²SCAN": 483.0, "ZBL": 538.0}}, "Hg on Ga": {"energy_in_the_laboratory_eV": 1163, "eV_Å²": {"r²SCAN": 1390.0, "ZBL": 1550.0}}}}, {"energy_eV": 1000, "area_Å²": {"r²SCAN": 1.75, "LDA": 1.74, "PBE0": 1.75, "ωB97M-V": 1.75, "Hartree–Fock": 1.75, "ZBL": 1.95, "Kr–C": 1.77, "Molière": 2.08}, "formulas'_errors_in_%_of_r²SCAN's_area": {"ZBL": 11.4, "Kr–C": 1.2, "Molière": 18.6}, "nuclear_stopping": {"Ga on Hg": {"energy_in_the_laboratory_eV": 1348, "eV_Å²": {"r²SCAN": 903.0, "ZBL": 1010.0}}, "Hg on Ga": {"energy_in_the_laboratory_eV": 3877, "eV_Å²": {"r²SCAN": 2600.0, "ZBL": 2890.0}}}}, {"energy_eV": 3000, "area_Å²": {"r²SCAN": 0.972, "LDA": 0.97, "PBE0": 0.972, "ωB97M-V": 0.972, "Hartree–Fock": 0.972, "ZBL": 1.06, "Kr–C": 0.974, "Molière": 1.15}, "formulas'_errors_in_%_of_r²SCAN's_area": {"ZBL": 9.2, "Kr–C": 0.1, "Molière": 18.8}, "nuclear_stopping": {"Ga on Hg": {"energy_in_the_laboratory_eV": 4043, "eV_Å²": {"r²SCAN": 1500.0, "ZBL": 1640.0}}, "Hg on Ga": {"energy_in_the_laboratory_eV": 11631, "eV_Å²": {"r²SCAN": 4330.0, "ZBL": 4730.0}}}}]}, "electronic_states": {"about": "In r²SCAN. The screening is the energy as a share of the bare nuclei's repulsion. The spin is the excess of electrons with one spin over those with the other, or 2S. Where S² is well over S(S + 1), the determinant mixes several spin states, and its spin needn't be the true ground state's. Other methods' spins are given where their lowest configuration's differs. A dipole is positive if the second atom's end is. The next configuration's energy is over the lowest's, and is given only where one that was run lies within 1 eV. It has to differ in its numbers of σ, π, δ or φ electrons, or of doubly filled orbitals.", "values": [{"distance_Å": 0.35, "screening": 0.0842, "electrons": "40 σ, 46 π, 20 δ, 5 φ", "spin": 3, "S²": 3.77, "highest_filled_level_eV": -3.05, "dipole_D": 0.29, "spin_in_other_methods": {"LDA": 1}, "starts_tried": 13}, {"distance_Å": 0.4, "screening": 0.066, "electrons": "40 σ, 47 π, 20 δ, 4 φ", "spin": 1, "S²": 0.83, "highest_filled_level_eV": -4.15, "dipole_D": -2.37, "starts_tried": 14}, {"distance_Å": 0.45, "screening": 0.0525, "electrons": "40 σ, 47 π, 20 δ, 4 φ", "spin": 1, "S²": 0.77, "highest_filled_level_eV": -4.22, "dipole_D": -4.05, "starts_tried": 15}, {"distance_Å": 0.5, "screening": 0.0419, "electrons": "40 σ, 47 π, 20 δ, 4 φ", "spin": 1, "S²": 0.76, "highest_filled_level_eV": -4.03, "dipole_D": -4.71, "starts_tried": 8}, {"distance_Å": 0.6, "screening": 0.0264, "electrons": "40 σ, 47 π, 20 δ, 4 φ", "spin": 1, "S²": 0.76, "highest_filled_level_eV": -4.16, "dipole_D": -3.43, "starts_tried": 7}, {"distance_Å": 0.7, "screening": 0.0173, "electrons": "40 σ, 47 π, 20 δ, 4 φ", "spin": 1, "S²": 0.76, "highest_filled_level_eV": -4.61, "dipole_D": -2.58, "starts_tried": 6}, {"distance_Å": 0.8, "screening": 0.0118, "electrons": "40 σ, 47 π, 20 δ, 4 φ", "spin": 1, "S²": 0.76, "highest_filled_level_eV": -5.15, "dipole_D": -1.58, "starts_tried": 6}, {"distance_Å": 0.9, "screening": 0.00821, "electrons": "40 σ, 47 π, 20 δ, 4 φ", "spin": 1, "S²": 0.75, "highest_filled_level_eV": -5.34, "dipole_D": -0.55, "starts_tried": 10}, {"distance_Å": 1.0, "screening": 0.00579, "electrons": "41 σ, 46 π, 20 δ, 4 φ", "spin": 3, "S²": 3.76, "highest_filled_level_eV": -4.84, "dipole_D": -1.24, "next_configuration_eV": 0.41, "starts_tried": 13}, {"distance_Å": 1.1, "screening": 0.00403, "electrons": "41 σ, 46 π, 20 δ, 4 φ", "spin": 3, "S²": 3.76, "highest_filled_level_eV": -5.35, "dipole_D": -0.77, "starts_tried": 11}, {"distance_Å": 1.2, "screening": 0.0028, "electrons": "41 σ, 46 π, 20 δ, 4 φ", "spin": 3, "S²": 3.76, "highest_filled_level_eV": -5.08, "dipole_D": -0.52, "spin_in_other_methods": {"LDA": 1}, "next_configuration_eV": 0.25, "starts_tried": 11}, {"distance_Å": 1.3, "screening": 0.00194, "electrons": "42 σ, 45 π, 20 δ, 4 φ", "spin": 1, "S²": 0.76, "highest_filled_level_eV": -4.74, "dipole_D": -0.16, "spin_in_other_methods": {"Hartree–Fock": 3}, "next_configuration_eV": 0.2, "starts_tried": 11}, {"distance_Å": 1.4, "screening": 0.00134, "electrons": "42 σ, 45 π, 20 δ, 4 φ", "spin": 1, "S²": 0.76, "highest_filled_level_eV": -4.53, "dipole_D": 0.08, "spin_in_other_methods": {"Hartree–Fock": 3}, "next_configuration_eV": 0.54, "starts_tried": 10}, {"distance_Å": 1.5, "screening": 0.000921, "electrons": "42 σ, 45 π, 20 δ, 4 φ", "spin": 1, "S²": 0.76, "highest_filled_level_eV": -4.37, "dipole_D": 0.23, "spin_in_other_methods": {"Hartree–Fock": 3}, "next_configuration_eV": 0.83, "starts_tried": 10}, {"distance_Å": 1.6, "screening": 0.000627, "electrons": "42 σ, 45 π, 20 δ, 4 φ", "spin": 1, "S²": 0.76, "highest_filled_level_eV": -4.24, "dipole_D": 0.33, "starts_tried": 10}, {"distance_Å": 1.8, "screening": 0.000278, "electrons": "42 σ, 45 π, 20 δ, 4 φ", "spin": 1, "S²": 0.76, "highest_filled_level_eV": -4.03, "dipole_D": 0.43, "starts_tried": 10}, {"distance_Å": 2.0, "screening": 0.000107, "electrons": "42 σ, 45 π, 20 δ, 4 φ", "spin": 1, "S²": 0.76, "highest_filled_level_eV": -3.86, "dipole_D": 0.46, "starts_tried": 10}, {"distance_Å": 2.2, "screening": 2.52e-05, "electrons": "42 σ, 45 π, 20 δ, 4 φ", "spin": 1, "S²": 0.76, "highest_filled_level_eV": -3.7, "dipole_D": 0.45, "next_configuration_eV": 0.99, "starts_tried": 9}, {"distance_Å": 2.4, "screening": -1.12e-05, "electrons": "42 σ, 45 π, 20 δ, 4 φ", "spin": 1, "S²": 0.76, "highest_filled_level_eV": -3.56, "dipole_D": 0.42, "next_configuration_eV": 0.71, "starts_tried": 9}, {"distance_Å": 2.6, "screening": -2.5e-05, "electrons": "42 σ, 45 π, 20 δ, 4 φ", "spin": 1, "S²": 0.76, "highest_filled_level_eV": -3.45, "dipole_D": 0.4, "next_configuration_eV": 0.49, "starts_tried": 6}]}, "convergence_with_the_basis": [{"distance_Å": 0.5, "r²SCAN_eV": {"double_zeta": 3028.7, "triple_zeta": 2989.5, "quadruple_zeta": 2984.8}, "triple_over_quadruple_in_%": 0.2}, {"distance_Å": 0.9, "r²SCAN_eV": {"double_zeta": 330.5, "triple_zeta": 325.9, "quadruple_zeta": 324.3}, "triple_over_quadruple_in_%": 0.5}, {"distance_Å": 1.4, "r²SCAN_eV": {"double_zeta": 34.61, "triple_zeta": 34.17, "quadruple_zeta": 34.02}, "triple_over_quadruple_in_%": 0.5}, {"distance_Å": 2.0, "r²SCAN_eV": {"double_zeta": 2.003, "triple_zeta": 1.906, "quadruple_zeta": 1.888}, "triple_over_quadruple_in_%": 1.0}], "against_VASP": {"about": "How close VASP's PAW files can come. These are other runs than those above: r²SCAN without spin and with Fermi smearing of 0.3 eV, for the pair and its atoms, so that both codes treat spin and occupations alike. The values are free energies. VASP had its PBE-made files, a cubic box of 11 Å and the stated cutoff. Its error is against PySCF with all electrons, and includes those of its frozen cores, its overlapping spheres, its cutoff and its box, and that of PySCF's basis. The box's reached 3.5% in tests with Cs, at 3 eV. VASP's error is given as a percentage only where the all-electron repulsion is over 3 eV. A null is a run that didn't converge or finish, as VASP's may not where its spheres overlap far.", "values": [{"distance_Å": 1.1, "all_electrons_eV": 131.3, "VASP_eV": {"Ga and Hg at 400 eV": 67.23, "Ga_d and Hg at 400 eV": 125.4, "Ga_sv_GW and Hg_sv_GW at 900 eV": 137.4}, "error_in_%": {"Ga and Hg at 400 eV": -48.8, "Ga_d and Hg at 400 eV": -4.5, "Ga_sv_GW and Hg_sv_GW at 900 eV": 4.6}}, {"distance_Å": 1.2, "all_electrons_eV": 83.42, "VASP_eV": {"Ga and Hg at 400 eV": 47.06, "Ga_d and Hg at 400 eV": 81.1, "Ga_sv_GW and Hg_sv_GW at 900 eV": 84.92}, "error_in_%": {"Ga and Hg at 400 eV": -43.6, "Ga_d and Hg at 400 eV": -2.8, "Ga_sv_GW and Hg_sv_GW at 900 eV": 1.8}}, {"distance_Å": 1.3, "all_electrons_eV": 53.26, "VASP_eV": {"Ga and Hg at 400 eV": 32.97, "Ga_d and Hg at 400 eV": 52.45, "Ga_sv_GW and Hg_sv_GW at 900 eV": 53.73}, "error_in_%": {"Ga and Hg at 400 eV": -38.1, "Ga_d and Hg at 400 eV": -1.5, "Ga_sv_GW and Hg_sv_GW at 900 eV": 0.9}}, {"distance_Å": 1.4, "all_electrons_eV": 34.13, "VASP_eV": {"Ga and Hg at 400 eV": 23.1, "Ga_d and Hg at 400 eV": 33.85, "Ga_sv_GW and Hg_sv_GW at 900 eV": 34.41}, "error_in_%": {"Ga and Hg at 400 eV": -32.3, "Ga_d and Hg at 400 eV": -0.8, "Ga_sv_GW and Hg_sv_GW at 900 eV": 0.8}}, {"distance_Å": 1.5, "all_electrons_eV": 21.88, "VASP_eV": {"Ga and Hg at 400 eV": 16.14, "Ga_d and Hg at 400 eV": 21.8, "Ga_sv_GW and Hg_sv_GW at 900 eV": 22.08}, "error_in_%": {"Ga and Hg at 400 eV": -26.2, "Ga_d and Hg at 400 eV": -0.3, "Ga_sv_GW and Hg_sv_GW at 900 eV": 1.0}}, {"distance_Å": 1.6, "all_electrons_eV": 13.96, "VASP_eV": {"Ga and Hg at 400 eV": 11.16, "Ga_d and Hg at 400 eV": 14.02, "Ga_sv_GW and Hg_sv_GW at 900 eV": 14.1}, "error_in_%": {"Ga and Hg at 400 eV": -20.0, "Ga_d and Hg at 400 eV": 0.4, "Ga_sv_GW and Hg_sv_GW at 900 eV": 1.0}}, {"distance_Å": 1.8, "all_electrons_eV": 5.467, "VASP_eV": {"Ga and Hg at 400 eV": 4.983, "Ga_d and Hg at 400 eV": 5.665, "Ga_sv_GW and Hg_sv_GW at 900 eV": 5.532}, "error_in_%": {"Ga and Hg at 400 eV": -8.9, "Ga_d and Hg at 400 eV": 3.6, "Ga_sv_GW and Hg_sv_GW at 900 eV": 1.2}}, {"distance_Å": 2.0, "all_electrons_eV": 1.869, "VASP_eV": {"Ga and Hg at 400 eV": 1.839, "Ga_d and Hg at 400 eV": 2.008, "Ga_sv_GW and Hg_sv_GW at 900 eV": 1.901}}, {"distance_Å": 2.2, "all_electrons_eV": 0.376, "VASP_eV": {"Ga and Hg at 400 eV": 0.386, "Ga_d and Hg at 400 eV": 0.442, "Ga_sv_GW and Hg_sv_GW at 900 eV": 0.398}}, {"distance_Å": 2.4, "all_electrons_eV": -0.203, "VASP_eV": {"Ga and Hg at 400 eV": -0.196, "Ga_d and Hg at 400 eV": -0.167, "Ga_sv_GW and Hg_sv_GW at 900 eV": -0.183}}]}, "run_times": ["a free atom's levels in PySCF, in r²SCAN and then Hartree–Fock, to choose its frozen core, 2 runs (1 atoms): 3 to 8 s each on 16 vCPUs (AMD EPYC).", "all-electron runs of a free atom in PySCF: a search of its configurations in r²SCAN, and then LDA, PBE0, ωB97M-V, Hartree–Fock, MP2 and CCSD(T), 2 runs (1 atoms): 23 to 48 s each on 16 vCPUs (AMD EPYC, Intel Xeon).", "all-electron runs of the pair at each distance in PySCF: a search of its configurations in r²SCAN, and then LDA, PBE0, ωB97M-V, Hartree–Fock, MP2 and CCSD(T) (2 atoms): 5,461 s on 32 vCPUs (Intel Xeon).", "a search of the pair's configurations, in all-electron Hartree–Fock in PySCF (2 atoms): 1,311 s on 32 vCPUs (Intel Xeon).", "all-electron r²SCAN single points without spin in PySCF, of the pair and its atoms (2 atoms): 205 s on 16 vCPUs (AMD EPYC)."]}